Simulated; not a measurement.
{"formula": "Zr3Co4As4", "space_group": "Pm", "property": "Bader charges", "method": {"name": "r²SCAN, with Bader's analysis of the density", "program": "our DFT code", "known_error": "In our tests on over 100 crystals, our DFT code's and VASP's mean charges of an element differed by 0.01 e in the median, and by about 0.3 e at most, in perchlorates, where our DFT code's match a calculation with all the electrons."}, "notes": ["Sites are numbered by element in the order of the structure's list, and are given only where an element's atoms differ by 0.05 e or more.", "A Bader charge is not an oxidation state: in a salt it's usually smaller, and in an alloy it also counts how the atoms share the space.", "Our own script averages the atoms' charges, and gives any maximum of the density on a bond between two like atoms of a non-metal or metalloid to those atoms.", "Electrons between the atoms, as in an electride, count as an atom's unless the density has a maximum there.", "The remaining notes are on the crystal's structure and ground state.", "r²SCAN puts the magnetic metals Cr, Fe and Co too low in energy beside many of their compounds, so one that has been made can seem unstable, most of all where that element is among its competing phases.", "r²SCAN can give a metal moments that are too large, or that the real one lacks, and can choose the wrong order."], "values": {"mean_charges_e": {"Zr": 1.58, "Co": -0.15, "As": -1.04}, "charges_of_unlike_sites_e": {"Zr1": 1.59, "Zr2": 1.54, "Zr3": 1.6, "Co1": -0.25, "Co2": -0.09, "Co3": -0.05, "Co4": -0.2, "As1": -0.94, "As2": -0.87, "As3": -1.08, "As4": -1.25}, "mean_basin_volumes_Å3": {"Zr": 13.8, "Co": 13.1, "As": 20.7}}, "structure": {"cell": {"a": 6.429, "b": 3.874, "c": 7.098, "beta": 92.17}, "sites": [["Zr", "1a", 0, 0, 0], ["Zr", "1a", 0.4914, 0, 0.856], ["Zr", "1b", 0.5255, 0.5, 0.4725], ["Co", "1a", 0.3945, 0, 0.225], ["Co", "1a", 0.8762, 0, 0.6235], ["Co", "1b", 0.1597, 0.5, 0.7166], ["Co", "1b", 0.6642, 0.5, 0.1112], ["As", "1a", 0.2271, 0, 0.5306], ["As", "1a", 0.7625, 0, 0.2993], ["As", "1b", 0.2885, 0.5, 0.0688], ["As", "1b", 0.7859, 0.5, 0.7899]], "relaxed_in": "r²SCAN", "starting_structure": "a calculated one from the Open Quantum Materials Database"}, "ground_state": {"method": "r²SCAN", "program": "our DFT code", "energy_above_hull_meV_per_atom": 78, "magnetic_order": "antiferromagnetic"}, "run_times": {"this_property": ["Our DFT code, r²SCAN single point with Bader charges (22 atoms, 256 k-points, spin-polarised): 4.7 min on 16 vCPUs (Intel Xeon)."]}}